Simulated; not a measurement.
{"series": "Exchange of I in MI3 with SiH4, giving the hydride and SiH3–I, in the gas", "what_changes": "the central atom, M", "about": "These values are gathered from the members' own records, and the series may have further members that aren't given here. A pair of members is compared in the methods that have both. The methods disagree on it if two put it in opposite orders, each by more than any stated margin, and it's otherwise too close to tell if one is within that margin. Signs are counted likewise. A percentage is null where the mean size is within the margin. Agreement between methods doesn't show that they're right.", "quantities": [{"quantity": "the reaction's enthalpy at 298 K, in kJ/mol", "methods_and_checks": ["Single points, in Gaussian bases, on PBE0-D3(BJ) structures, with shared vibrational and spin–orbit terms. CCSD(T) is in a triple-zeta basis, with MP2's correction to quadruple zeta. A member may never have been made. The check that follows covers only the members that are marked as within it. On 30 measured exchange enthalpies (nearly all the mean, per ligand, of replacing all of a centre's halides, methyls or hydrides with HF or water), ωB97M-V is off by a mean of 5 kJ/mol (11%), and passes the marks that were set beforehand."], "members": [{"member": "MoI3", "ωB97M-V": 82.9, "PBE0-D3(BJ)": 88.5, "r²SCAN-D4": 89.6, "ωB97M(2)": 101.5, "CCSD(T)": 96.5}, {"member": "RuI3", "note": "The DFT code warned of RuI3 in CCSD(T) (reference not lowest), so that method's value is less sure.", "ωB97M-V": -11.6, "PBE0-D3(BJ)": -1.7, "r²SCAN-D4": 14.7, "ωB97M(2)": 11.6, "CCSD(T)": 2.8}, {"member": "RhI3", "note": "The methods disagree on the spin of RhHI2: the triplet is lower in r²SCAN-D4. Every value is for the singlet.", "ωB97M-V": -22.3, "PBE0-D3(BJ)": -13.4, "r²SCAN-D4": -2.7, "ωB97M(2)": 1.4, "CCSD(T)": -12.3}, {"member": "IrI3", "note": "The methods disagree on the spin of IrI3: the singlet is lower in ωB97M(2). Every value is for the triplet. The DFT code warned of IrI3 in CCSD(T) (reference not lowest), so that method's value is less sure. The DFT code warned of IrHI2 in CCSD(T) (reference not lowest), so that method's value is less sure.", "ωB97M-V": -44.4, "PBE0-D3(BJ)": -37.4, "r²SCAN-D4": -32.4, "ωB97M(2)": -27.6, "CCSD(T)": -36.0}], "agreement": {"margin": 4.0, "all methods": {"on_each_member's_sign": {"agree": 2, "disagree": 1, "too_close_to_tell": 1}, "on_each_pair's_order": {"agree": 6, "disagree": 0}}, "PBE0-D3(BJ) against ωB97M-V": {"on_each_member's_sign": {"agree": 3, "disagree": 0, "too_close_to_tell": 1}, "on_each_pair's_order": {"agree": 6, "disagree": 0}, "mean_difference": 7.85, "mean_absolute_difference_as_percent_of_the_mean_size": 19.5, "mean_absolute_difference_in_changes_between_members_as_percent_of_their_mean_size": 3.8}, "r²SCAN-D4 against ωB97M-V": {"on_each_member's_sign": {"agree": 2, "disagree": 1, "too_close_to_tell": 1}, "on_each_pair's_order": {"agree": 6, "disagree": 0}, "mean_difference": 16.1, "mean_absolute_difference_as_percent_of_the_mean_size": 40.1, "mean_absolute_difference_in_changes_between_members_as_percent_of_their_mean_size": 16.9}, "ωB97M(2) against ωB97M-V": {"on_each_member's_sign": {"agree": 2, "disagree": 1, "too_close_to_tell": 1}, "on_each_pair's_order": {"agree": 6, "disagree": 0}, "mean_difference": 20.6, "mean_absolute_difference_as_percent_of_the_mean_size": 51.1, "mean_absolute_difference_in_changes_between_members_as_percent_of_their_mean_size": 6.4}, "CCSD(T) against ωB97M-V": {"on_each_member's_sign": {"agree": 3, "disagree": 0, "too_close_to_tell": 1}, "on_each_pair's_order": {"agree": 6, "disagree": 0}, "mean_difference": 11.6, "mean_absolute_difference_as_percent_of_the_mean_size": 28.8, "mean_absolute_difference_in_changes_between_members_as_percent_of_their_mean_size": 5.5}}}]}